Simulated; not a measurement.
{"formula": "La5PtZn4", "space_group": "P4/mmm", "property": "orbital make-up of the electronic states", "method": {"name": "r²SCAN, with Löwdin's projections of the states", "program": "our DFT code", "known_error": "In our tests on 61 crystals, our DFT code and VASP agreed within 0.05 eV on a centre and 1 point on a share nine times in ten, but another choice of orbitals often changes a share by 10 to 60% of itself, and typically moves a centre by 0.1 eV, or by 0.3 for an early metal's d and 0.7 for a metal's p."}, "notes": ["Our DFT code projects the states on free atoms' orbitals, made orthogonal by Löwdin's method, and our own script averages over energy, so counts and shares are approximate.", "A shell's centre is the mean energy of the middle 80% of its filled states, over all its element's atoms, and its marks are the means around their 10% and 90% points. Its count includes its share of the bonds, so a formally empty shell has one too.", "In our tests against measurement (in arXiv:1505.05245 and arXiv:2007.11150), r²SCAN put the d states of Zn and Cd 1.6 to 3.2 eV too high.", "Energies are from the Fermi level, and states are counted down to −12 eV, or −17 for La 5d and Zn 3d. A shell may have gaps between its marks, so its centre is a mean and needn't be a level. Weight in a distant band can pull a mark far out, and the centre too.", "Densities of states are of both spins, and are converged to about 5%, except beside narrow peaks and in dips. Those at the Fermi level are averaged over about 0.1 eV, so beside a steep edge they take in its tail.", "The rest of the states lies in shells that aren't named, such as most elements' outer s, or in no orbital, as between the atoms. Most metals' empty p shells aren't projected on, so their neighbours' counts and shares take in part of that weight.", "The d shell of La is wide enough to take in part of the neighbours' states, so its weight in the filled states and at the Fermi level can be too high.", "The f shell of La is empty in the free atom, so its count is mixed in from other states, and its weight in the filled states and at the Fermi level depends much on the projection.", "These states are calculated without spin–orbit coupling, which would split Pt 5d."], "caution": "The crystal's structure or ground state is in some doubt; see the notes after the results.", "structure": {"cell": {"a": 3.747, "c": 18.58}, "sites": [["La", "1a", 0, 0, 0], ["La", "2g", 0, 0, 0.2019], ["La", "2g", 0, 0, 0.4072], ["Pt", "1d", 0.5, 0.5, 0.5], ["Zn", "2h", 0.5, 0.5, 0.1011], ["Zn", "2h", 0.5, 0.5, 0.2999]], "relaxed_in": "r²SCAN", "starting_structure": "a calculated one from the Alexandria database"}, "values": {"filled_shells": {"La 5d": {"electrons_per_atom": 2.5, "centre_eV": -1.79, "lower_mark_eV": -4.3, "upper_mark_eV": -0.2}, "La 4f": {"electrons_per_atom": 0.2, "centre_eV": -1.31, "lower_mark_eV": -4.0, "upper_mark_eV": -0.1}, "Pt 5d": {"electrons_per_atom": 8.9, "centre_eV": -3.26, "lower_mark_eV": -4.0, "upper_mark_eV": -2.4}, "Zn 3d": {"electrons_per_atom": 9.9, "centre_eV": -7.18, "lower_mark_eV": -7.2, "upper_mark_eV": -7.1}}, "states_at_the_fermi_level_per_eV_per_atom": 0.79, "mean_states_per_eV_per_atom_in_ranges_from_the_fermi_level": {"−1.5 to 0 eV": 0.76, "−0.3 to 0 eV": 0.86, "0 to 0.3 eV": 0.91, "0 to 1.5 eV": 1.01}, "shares_at_the_fermi_level_percent": {"La 5d": 68, "La 4f": 8, "Pt 5d": 3, "Zn 3d": 1, "the rest": 21}, "states_at_the_fermi_level_per_eV_per_atom_of_its_element": {"La 5d": 1.07, "La 4f": 0.13, "Pt 5d": 0.2, "Zn 3d": 0.015}}, "ground_state": {"method": "r²SCAN", "program": "our DFT code", "energy_above_hull_meV_per_atom": 32, "magnetic_order": "ferrimagnetic", "kind_of_order_is_decided_in_this_method": false}, "notes_on_the_results": {"notes": ["Within 1.5 eV of the Fermi level the density of states, per eV and atom and averaged over about 0.1 eV, is highest (1.72) at +1.30 eV. Within 1.5 eV of the Fermi level it is lowest (0.43) at the lower end of that range.", "The remaining notes are on the crystal's structure and ground state.", "The magnetic order is undecided, since the lowest states are too close to rank with confidence. DFT often gives a metal weak moments that the real one lacks, so this one's may not be real."]}, "run_times": {"this_property": ["Our DFT code, r²SCAN single point with density of states (10 atoms, 300 k-points, 1,296-point k-mesh for the density of states, spin-polarised): 54 s on 16 vCPUs (AMD EPYC)."]}}